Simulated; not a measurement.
{"formula": "Ca3Ni2Ge4", "space_group": "C2/m", "property": "plasma frequency and Fermi velocity", "method": {"name": "r²SCAN", "program": "The DFT code and BoltzTraP2 26.3.1", "known_error": "In our tests on 28 metals, its plasma frequencies missed the measured ones by 13% in the median and were mostly too high, most of all in the magnets Fe and FeSn, at 1.7 and 2.6 times the measured."}, "notes": ["BoltzTraP2 interpolated the bands from 349 irreducible k-points. The sums over the Fermi surface are at 300 K, without spin–orbit coupling. The plasma frequency is Drude's, unscreened. All electrons are taken to have one mean free path λ, which isn't calculated. Correlations that make electrons heavier are left out."], "structure": {"cell": {"a": 10.733, "b": 4.202, "c": 8.159, "beta": 106.17}, "sites": [["Ca", "2a", 0, 0, 0], ["Ca", "4i", 0.3856, 0, 0.3101], ["Ni", "4i", 0.3148, 0, 0.6497], ["Ge", "4i", 0.1151, 0, 0.4122], ["Ge", "4i", 0.2829, 0, 0.9227]], "relaxed_in": "r²SCAN", "starting_structure": "a calculated one from the Alexandria database"}, "values": {"plasma_frequency_eV": 3.37, "rms_fermi_velocity_1e5_m_per_s": 4.14, "resistivity_times_mean_free_path_1e-16_ohm_m2": 19.9, "lowest_plasma_frequency_eV": 2.12, "highest_plasma_frequency_eV": 4.36, "resistivity_times_mean_free_path_along_best_axis_1e-16_ohm_m2": 11.7, "resistivity_times_mean_free_path_along_worst_axis_1e-16_ohm_m2": 41.5}, "ground_state": {"method": "r²SCAN", "program": "dft", "energy_above_hull_meV_per_atom": 40, "magnetic_order": "none"}, "notes_on_the_results": {"notes": ["The plasma frequency is 4.36 eV along b, 3.25 at 3° from [10−1] and 2.12 at 19° from [101], with a root mean square of 3.37. On their own k-mesh, these sums have 0.50 states per eV and atom at the Fermi level.", "The resistivity times λ is 11.7 × 10⁻¹⁶ Ω m² along b, 24.2 at 3° from [10−1] and 41.5 at 13° from [101], with a harmonic mean of 19.9."]}, "run_times": {"this_property": ["r²SCAN single point with band energies, 3 runs (9 atoms, 240 k-points): from 12 s (bands at 134 k-points) to 25 s (bands at 320 k-points) on 16 vCPUs (AMD EPYC), summing to 51 s.", "BoltzTraP2, band interpolation and Boltzmann transport, 2 runs (9 atoms, 6 bands): 5 s (134 irreducible k-points) and 5 s (349 irreducible k-points) on 4 vCPUs (AMD EPYC).", "Together these used 14 vCPU-minutes."]}}